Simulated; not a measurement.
{"formula": "Ba2GaRuO6", "space_group": "Fm-3m", "property": "Bader charges", "method": {"name": "r²SCAN, with Bader's analysis of the density", "program": "our DFT code", "known_error": "In our tests on over 100 crystals, our DFT code's and VASP's mean charges of an element differed by 0.01 e in the median, and by about 0.3 e at most, in perchlorates, where our DFT code's match a calculation with all the electrons."}, "notes": ["A Bader charge is not an oxidation state: in a salt it's usually smaller, and in an alloy it also counts how the atoms share the space.", "Our own script averages the atoms' charges, and gives any maximum of the density on a bond between two like atoms of a non-metal or metalloid to those atoms.", "The remaining notes are on the crystal's structure and ground state.", "r²SCAN can choose the wrong magnetic order, or give one to a crystal that really has none."], "caution": "The crystal's structure or ground state is in some doubt; see the notes after the results.", "structure": {"cell": {"a": 7.984}, "sites": [["Ba", "8c", 0.25, 0.25, 0.25], ["Ga", "4a", 0, 0, 0], ["Ru", "4b", 0.5, 0.5, 0.5], ["O", "24e", 0.2524, 0, 0]], "relaxed_in": "r²SCAN", "starting_structure": "a calculated one from the Alexandria database"}, "values": {"mean_charges_e": {"Ba": 1.59, "Ga": 2.02, "Ru": 2.07, "O": -1.21}, "mean_basin_volumes_Å3": {"Ba": 20.1, "Ga": 7.1, "Ru": 9.8, "O": 11.7}}, "ground_state": {"method": "r²SCAN", "program": "our DFT code", "energy_above_hull_meV_per_atom": 8, "magnetic_order": "antiferromagnetic"}, "notes_on_the_results": {"notes": ["The remaining notes are on the crystal's structure and ground state.", "Without a U, the gap in r²SCAN of a compound with moments on an open d shell can be several times too narrow.", "The ground state leaves out spin–orbit coupling, which is strong on Ru, and can change or remove the moments, and with them the order and any gap."]}, "run_times": {"this_property": ["Our DFT code, r²SCAN single point with Bader charges (20 atoms, 150 k-points, spin-polarised): 19 s on 16 vCPUs (AMD EPYC)."]}}